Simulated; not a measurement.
{"formula": "SrCaRhP", "space_group": "Amm2", "property": "electric field gradients and quadrupole couplings", "method": {"name": "r²SCAN", "program": "dft", "known_error": "In our tests on 74 crystals, 83 quadrupole couplings of various elements lay typically 10% from the measured ones, and within 25% four times in five, though small ones can be far off."}, "notes": ["The gradients are for atoms at rest. Vzz is the tensor's principal value of largest size. A coupling is the size of eQVzz/h, for the isotope's tabulated quadrupole moment Q (Stone, IAEA, INDC(NDS)-0833, 2021)."], "caution": "Some of these results are doubtful; see the notes after them.", "values": {"sites": {"Sr": {"Vzz_1e21_V_per_m2": 2.73, "asymmetry": 0.12, "isotope": "87Sr", "quadrupole_coupling_size_MHz": 20.1, "highest_NQR_line_MHz": 3.35}, "Ca": {"Vzz_1e21_V_per_m2": -1.65, "asymmetry": 0.46, "Vzz_axis": "along b", "isotope": "43Ca", "quadrupole_coupling_size_MHz": 1.63, "highest_NQR_line_MHz": 0.342}, "Rh": {"Vzz_1e21_V_per_m2": -21.4, "asymmetry": 0.05}, "P": {"Vzz_1e21_V_per_m2": 1.8, "asymmetry": 0.29}}}, "structure": {"cell": {"a": 4.444, "b": 4.521, "c": 9.647}, "sites": [["Sr", "2a", 0, 0, 0], ["Ca", "2b", 0.5, 0, 0.2938], ["Rh", "2a", 0, 0, 0.6938], ["P", "2b", 0.5, 0, 0.6119]], "relaxed_in": "r²SCAN", "starting_structure": "a calculated one from the Alexandria database"}, "ground_state": {"method": "r²SCAN", "program": "dft", "energy_above_hull_meV_per_atom": 90, "magnetic_order": "none"}, "notes_on_the_results": {"notes": ["At Sr, Rh and P, a coarser mesh of k-points may change the gradient by up to a quarter, or by 0.04 × 10²¹ V/m² where it is small."]}, "run_times": {"this_property": ["r²SCAN single point with electric field gradients, 2 runs (4 atoms): 17 s (4,320 k-points) and 29 s (10,500 k-points) on 16 vCPUs (AMD EPYC)."]}}